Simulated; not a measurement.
{"formula": "AgGaS2", "space_group": "I-42d", "property": "the elastic constants, and the bulk, shear and Young's moduli", "method": {"name": "small strains, starting from the crystal as relaxed in BEEF-vdW", "program": "VASP 6.6.1", "run_in": "BEEF-vdW", "as_run": ["VASP strained the relaxed crystal, in BEEF-vdW."], "in_general": "The cell is strained slightly along each independent direction, its atoms are relaxed, and the elastic constants are read from the stresses, in the ground state's own method and magnetic order. The moduli are Hill's means for a dense polycrystal at 0 K. They say how a perfect crystal gives at first, and nothing of when it yields or breaks. Our DFT code, VASP or ABINIT gives the forces and stresses, and our own scripts fit the constants to them. Outside our DFT code they also relax the atoms, and they correct VASP's stress for its cutoff."}, "notes": ["VASP strained the relaxed crystal, in BEEF-vdW."], "values": {"bulk_modulus_in_GPa": 54, "shear_modulus_in_GPa": 19, "Young's_modulus_in_GPa": 50}, "structure": {"cell": {"a": 5.866, "c": 10.566}, "sites": [["Ag", "4a", 0, 0, 0], ["Ga", "4b", 0, 0, 0.5], ["S", "8d", 0.2913, 0.25, 0.125]], "relaxed_in": "BEEF-vdW", "starting_structure": "a measured one from the Crystallography Open Database"}, "notes_on_the_results": {"notes": ["Elastic constants in GPa (atoms relaxed under strains of about 1%, x along a and y in the plane of a and b): C₁₁ = 73.8, C₁₂ = 45.4, C₁₃ = 46.3, C₃₃ = 65.3, C₄₄ = 23.3, C₆₆ = 28.0.", "A polycrystal, by Hill's mean: bulk modulus 54.2 GPa, shear modulus 18.7 GPa, Young's modulus 50.4 GPa, Poisson's ratio 0.35."]}, "run_times": {"this_calculation": ["The learned potential PET-OMat, finite-difference Hessian to precondition DFT's relaxation, 5 runs (8 atoms): 7 to 12 s each on 4 vCPUs (AMD EPYC), summing to 54 s.", "VASP, BEEF-vdW relaxation in a fixed cell for the elastic constants, 5 runs (8 atoms, 5×5×5 k-mesh): from 1.7 min (2 steps) to 5.9 min (4 steps) on 16 vCPUs (AMD EPYC), summing to 20 min.", "Together these used 5.5 vCPU-hours."]}}